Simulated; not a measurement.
{"formula": "Ba4AgAl", "space_group": "P4/mmm", "property": "Bader charges", "method": {"name": "r²SCAN+rVV10, with Bader's analysis of the density", "program": "our DFT code", "known_error": "In our tests on over 100 crystals, our DFT code's and VASP's mean charges of an element differed by 0.01 e in the median, and by about 0.3 e at most, in perchlorates, where our DFT code's match a calculation with all the electrons."}, "notes": ["Sites are numbered by element in the order of the structure's list, and are given only where an element's atoms differ by 0.05 e or more.", "A Bader charge is not an oxidation state: in a salt it's usually smaller, and in an alloy it also counts how the atoms share the space.", "Our own script averages the atoms' charges, and gives any maximum of the density on a bond between two like atoms of a non-metal or metalloid to those atoms.", "Electrons between the atoms, as in an electride, count as an atom's unless the density has a maximum there.", "The remaining notes are on the crystal's structure and ground state.", "r²SCAN+rVV10 can give a metal moments that are too large, or that the real one lacks, and can choose the wrong order."], "values": {"mean_charges_e": {"Ba": 0.77, "Ag": -1.54, "Al": -1.54}, "charges_of_unlike_sites_e": {"Ba1": 0.82, "Ba2": 0.72}, "mean_basin_volumes_Å3": {"Ba": 42.3, "Ag": 45.4, "Al": 48.4}}, "structure": {"cell": {"a": 4.142, "c": 15.328}, "sites": [["Ba", "2g", 0, 0, 0.3714], ["Ba", "2h", 0.5, 0.5, 0.1248], ["Ag", "1a", 0, 0, 0], ["Al", "1d", 0.5, 0.5, 0.5]], "relaxed_in": "r²SCAN+rVV10", "starting_structure": "a calculated one from the Alexandria database"}, "ground_state": {"method": "r²SCAN+rVV10", "program": "our DFT code", "energy_above_hull_meV_per_atom": 35, "magnetic_order": "antiferromagnetic"}, "run_times": {"this_property": ["Our DFT code, r²SCAN+rVV10 single point with Bader charges, 2 runs (12 atoms, 162 k-points, spin-polarised): 54 to 73 s each on 16 vCPUs (AMD EPYC)."]}}